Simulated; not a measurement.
{"formula": "C8H6CdCl2N4", "space_group": "Cmcm", "property": "effective masses", "method": {"name": "r²SCAN+rVV10 without spin–orbit coupling or phonons, as the bare bands' conductivity masses, averaged over each edge's carriers at 300 K", "program": "The DFT code and BoltzTraP2 26.3.1"}, "notes": ["The layers lie in the ac plane.", "A carrier's mass is the harmonic mean over directions.", "The distance to the next band is the least at one k-point, among the states within 0.1 eV of the edge.", "Coordinates of k are in the reciprocal axes of the conventional cell.", "The remaining notes are on the crystal's structure and ground state.", "The gap in r²SCAN+rVV10 is typically 20 to 30% too narrow, by our tests."], "caution": "Some of these results are doubtful; see the notes after them.", "values": {"electron_mass_mₑ": 4.6, "electron_masses_by_direction_mₑ": {"along c": 1.8, "along a": 16, "along b": 31}, "electron_mass_within_layers_mₑ": 3.3, "electron_density_of_states_mass_mₑ": 5.5, "effective_density_of_conduction_states_at_300_K_per_cm3": 3.2e+20, "conduction_bottom_at": "Γ", "distance_to_the_next_conduction_band_eV": 0.46, "hole_mass_mₑ": 4.2, "hole_masses_by_direction_mₑ": {"along a": 2.2, "along c": 6.6, "along b": 10}, "hole_mass_within_layers_mₑ": 3.3, "hole_density_of_states_mass_mₑ": 5.8, "effective_density_of_valence_states_at_300_K_per_cm3": 3.5e+20, "valence_top_at": "Γ", "distance_to_the_next_valence_band_eV": 0.03}, "structure": {"cell": {"a": 11.688, "b": 11.552, "c": 7.421}, "sites": [["Cd", "4c", 0, 0.0103, 0.25], ["C", "8g", 0.063, 0.4893, 0.25], ["C", "8g", 0.1269, 0.3881, 0.25], ["C", "8g", 0.1262, 0.5929, 0.25], ["C", "8g", 0.2452, 0.3984, 0.25], ["N", "8g", 0.2015, 0, 0.25], ["N", "8g", 0.2394, 0.5982, 0.25], ["H", "8g", 0.0844, 0.6766, 0.25], ["H", "8g", 0.0894, 0.3025, 0.25], ["H", "8g", 0.2003, 0.8229, 0.25], ["Cl", "8f", 0, 0.161, 0.5091]], "relaxed_in": "r²SCAN+rVV10", "starting_structure": "a measured one from the Crystallography Open Database"}, "ground_state": {"method": "r²SCAN+rVV10", "program": "dft", "energy_above_hull_meV_per_atom": 308, "magnetic_order": "none"}, "notes_on_the_results": {"notes": ["HSE06 puts the valence top at zone-boundary point k = (1, 0, 0), so the holes' masses may differ from these."], "on_the_method": {"known_error": "We have no test on bands as narrow as its electrons' and holes', whose masses depend strongly on the functional, and whose real carriers often hop as small polarons."}}, "run_times": {"this_property": ["r²SCAN+rVV10 single point with band energies, 5 runs (42 atoms, 3×3×3 k-mesh): from 19 s (bands at 160 k-points) to 39 s (bands at 320 k-points) on 16 vCPUs (AMD EPYC), summing to 2.3 min.", "BoltzTraP2, band interpolation and Boltzmann transport (42 atoms, 6 bands, 305 irreducible k-points): 5 s on 4 vCPUs (Intel Xeon).", "Together these used 37 vCPU-minutes."]}}